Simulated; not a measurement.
{"formula": "C2H2F5N3S", "space_group": "P2_1/c", "property": "electric field gradients and quadrupole couplings", "method": {"name": "r²SCAN+rVV10", "program": "dft", "known_error": "In our tests on 74 crystals, 83 quadrupole couplings of various elements lay typically 10% from the measured ones, and within 25% four times in five, though small ones can be far off."}, "notes": ["The gradients are for atoms at rest. Vzz is the tensor's principal value of largest size. A coupling is the size of eQVzz/h, for the isotope's tabulated quadrupole moment Q (Stone, IAEA, INDC(NDS)-0833, 2021). A site's number counts its element's sites in the structure's order.", "Our tests had no ²H, and no ¹⁴N in a molecule. Where water or a CH₃, NH₃ or NH₄ group turns, a measured coupling is an average, and can be far smaller.", "The remaining notes are on the crystal's structure and ground state.", "In a crystal of molecules, the gap in r²SCAN+rVV10 was typically 35 to 45% narrower than by G₀W₀ in our tests."], "caution": "Some of these results are doubtful; see the notes after them.", "structure": {"cell": {"a": 10.273, "b": 6.05, "c": 9.976, "beta": 113.81}, "sites": [["C", "4e", 0.2076, 0.1263, 0.0401], ["C", "4e", 0.2114, 0.0537, 0.1721], ["H", "4e", 0.0742, 0.1171, 0.4114], ["H", "4e", 0.264, 0.0799, 0.9742], ["N", "4e", 0.0553, 0.1876, 0.6036], ["N", "4e", 0.1088, 0.2146, 0.5028], ["N", "4e", 0.1178, 0.1696, 0.2079], ["S", "4e", 0.3176, 0.6574, 0.788], ["F", "4e", 0.1839, 0.743, 0.3114], ["F", "4e", 0.2867, 0.6784, 0.1533], ["F", "4e", 0.3539, 0.5056, 0.9294], ["F", "4e", 0.4125, 0.6524, 0.3943], ["F", "4e", 0.457, 0.5725, 0.771]], "relaxed_in": "r²SCAN+rVV10", "starting_structure": "a measured one from the Crystallography Open Database"}, "values": {"sites": {"C1": {"Vzz_1e21_V_per_m2": -2.43, "asymmetry": 0.31}, "C2": {"Vzz_1e21_V_per_m2": 1.36, "asymmetry": 0.06}, "H1": {"Vzz_1e21_V_per_m2": 3.12, "asymmetry": 0.1, "isotope": "2H", "quadrupole_coupling_size_MHz": 0.216, "highest_NQR_line_MHz": 0.167}, "H2": {"Vzz_1e21_V_per_m2": 2.94, "asymmetry": 0.07, "isotope": "2H", "quadrupole_coupling_size_MHz": 0.203, "highest_NQR_line_MHz": 0.156}, "N1": {"Vzz_1e21_V_per_m2": -8.27, "asymmetry": 0.87, "Vzz_axis": "at 48° to its shortest bond (to N)", "isotope": "14N", "quadrupole_coupling_size_MHz": 4.09, "highest_NQR_line_MHz": 3.95}, "N2": {"Vzz_1e21_V_per_m2": 4.53, "asymmetry": 0.75, "Vzz_axis": "at 76° to the line to its nearest atom, an H", "isotope": "14N", "quadrupole_coupling_size_MHz": 2.24, "highest_NQR_line_MHz": 2.1}, "N3": {"Vzz_1e21_V_per_m2": -9.28, "asymmetry": 0.26, "Vzz_axis": "at 63° to its shortest bond (to N)", "isotope": "14N", "quadrupole_coupling_size_MHz": 4.59, "highest_NQR_line_MHz": 3.74}, "S": {"Vzz_1e21_V_per_m2": -9.44, "asymmetry": 0.01, "isotope": "33S", "quadrupole_coupling_size_MHz": 15.8, "highest_NQR_line_MHz": 7.92}, "F1": {"Vzz_1e21_V_per_m2": 26.5, "asymmetry": 0.0}, "F2": {"Vzz_1e21_V_per_m2": 26.8, "asymmetry": 0.03}, "F3": {"Vzz_1e21_V_per_m2": 26.8, "asymmetry": 0.01}, "F4": {"Vzz_1e21_V_per_m2": 28.5, "asymmetry": 0.02}, "F5": {"Vzz_1e21_V_per_m2": 26.9, "asymmetry": 0.01}}}, "ground_state": {"method": "r²SCAN+rVV10", "program": "dft", "energy_above_hull_meV_per_atom": 364, "magnetic_order": "none"}, "notes_on_the_results": {"notes": ["By Löwdin's projections, N1's p orbital along the axis of Vzz holds 1.45 electrons, and the two across it 1.07 each on average; N2's p orbital along the axis of Vzz holds 1.09 electrons, and the two across it 1.37 each on average; N3's p orbital along the axis of Vzz holds 1.54 electrons, and the two across it 1.10 each on average. These counts move charge from anions to cations, so they compare only between sites with like neighbours, and to about 0.03 electron. In our tests such counts followed large changes of a gradient, but not always those of about 10%.", "Where the asymmetry is near 1, Vzz's sign and axis say little."]}, "run_times": {"this_property": ["r²SCAN+rVV10 single point with electric field gradients (52 atoms, 72 k-points): 49 s on 16 vCPUs (Intel Xeon).", "r²SCAN+rVV10 single point (52 atoms, 72 k-points): 51 s on 16 vCPUs (Intel Xeon).", "Together these used 27 vCPU-minutes."]}}